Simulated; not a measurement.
{"material": "Lu on BeTe(001)", "family": "semiconductors under one contact", "design": {"semiconductor": "BeTe", "face": "(001)", "contact": "Lu"}, "name": "Lu on BeTe(001)", "semiconductor": "BeTe", "semiconductor_face": "(001)", "contact": "Lu", "contact_structure": "hcp", "contact_space_group": "P6_3/mmc", "spin": "none, so any magnetic order is left out", "terminating_element": null, "segregated_element": null, "method": "Periodic cells of alternating semiconductor and contact, each with two interfaces and its own orientation of the contact, which takes the strain. The learned potential PET-MAD chose each cell's endings and arrangement. Our DFT code then relaxed all but the semiconductor's middle in r²SCAN (PAW, 480 eV). A barrier joins r²SCAN's Fermi level to the bulk's HSE06 band edges through the electrostatic potential in that middle, with spin–orbit coupling in the valence edge. It and the interface energy are means of the cell's two interfaces. The interface energy is against the bulk semiconductor and the strained contact, whose strain energy is the learned potential's, at the chemical potentials given, which are in the middle of any range that is left free, and against the pure element for any added atoms. That with no reservoir has each cell at the potentials that favour it least, of those that the two crystals allow. A relaxation has settled once its forces are under 0.12 eV/Å and the next step promises under 0.03 eV, or once they are under 0.35 eV/Å and two steps have gained under 0.03 eV.", "check_against_measurements": {"summary": "The calculated electron barriers were compared with 84 published values, for cleanly laid metals and a few silicides on 16 semiconductors, and their difference between two semiconductors under one contact was 0.42 eV off (root mean square), or 0.38 eV without two partly finished cases. Diamond, SiC, GaN and ZnO were then set aside, as their barriers had been 0.6 to 1.2 eV off in separate checks of changing the contact, and on the other eleven it was 0.30 eV off, against 0.58 eV for predicting none, with barriers that were 0.16 eV too low on average, and nearly 0.4 eV on ZnS, ZnTe and CdTe. The difference between two contacts on one III–V crystal was worse than predicting none, and so was that between two nitrides or other such compounds on Si or Ge. On Ge, counting a later comparison, six of the seven contacts that were calculated under 0.35 eV measure 0.49 to 0.60. The ordered alloys, InAs, GaSb, AlSb, AlP, BP, BAs, BeTe, CdSe, the polar faces of CdS, compound contacts on any of these but Si and Ge, hole barriers, interface energies and the effect of changing the face are unchecked.", "properties": {"electron barrier": {"bar": "missed, with an error in a change of 0.42 eV, against a bar of 0.40 and 1.50 for predicting no change, once two partly finished cases are counted", "least_change_taken_as_resolved": "0.45 eV"}}, "failed": {"a barrier's change between two contacts on one III–V crystal": "an error in a change of 0.22 eV, against a bar of 0.40 and 0.17 for predicting no change", "a barrier's change between two nitrides or other such compounds on Si or Ge": "an error in a change of 0.36 eV, against a bar of 0.40 and 0.26 for predicting no change"}}, "known_limit": "Where our DFT code holds a lanthanide's 4f shell in the core, it uses pslibrary's PAW files with an added f projector. That projector was set by agreement with VASP, so a repeat in VASP isn't wholly independent.", "notes": ["the 4f electrons of Lu are held in the core, as for a trivalent atom", "every interface is clean and at 0 K; the search lets the outer 3 to 4 Å of each crystal mix, which for a reactive metal can take up most or all of the contact, as that may be only 11 Å thick", "the search is short and can miss the lowest arrangement, and the barriers have no image lowering or band bending", "the k-mesh is shifted to leave out the zone's centre, so states at a band's very edge aren't sampled; a negative barrier means that the Fermi level lies in the band, and its size is rough", "VASP supplied the band edges' small steps from the k-mesh to the true extrema, and the spin–orbit shift"], "caution": "Some of these results are doubtful; see the notes after them.", "electron_barrier_eV": 0.9, "hole_barrier_eV": 1.51, "hse06_band_gap_eV": 2.41, "interface_energy_J_per_m2": -1.23, "interface_energy_with_no_reservoir_J_per_m2": -0.86, "values_are": "means over the cells", "cells_without_a_result": 0, "barrier_standard_error_eV": 0.17, "barrier_standard_error_is": "from these cells' scatter", "chemical_potentials_against_the_elements_eV": {"Be": -0.47, "Te": -0.47, "Lu": 0.0}, "cells": [{"contact_face": "(10-10)", "contact_strains_percent": [1.8, -1.8], "area_angstrom2": 96.1, "formula": "Be47Lu42Te57", "electron_barrier_eV": 1.06, "hole_barrier_eV": 1.34, "interface_energy_J_per_m2": -1.34, "depth_of_the_deepest_atom_whose_bonding_differs_from_the_bulks_angstrom": 4.2, "k_mesh": [4, 4, 1], "largest_force_eV_per_angstrom": 0.086, "relaxation_settled": true, "thickest_mixed_layer_angstrom": 6.5, "contact_atoms": 42, "contact_atoms_over_3.6_angstrom_from_the_semiconductors": 7, "structure_from_the_learned_potential": {"lattice_angstrom": [[4.002, 8.005, 0.0], [-8.005, 8.005, 0.0], [0.042, 1.671, 37.547]], "species": ["Te", "Lu", "Lu", "Lu", "Lu", "Lu", "Lu", "Lu", "Lu", "Lu", "Be", "Be", "Lu", "Te", "Te", "Lu", "Te", "Lu", "Te", "Te", "Te", "Be", "Be", "Be", "Lu", "Te", "Te", "Te", "Te", "Te", "Te", "Be", "Be", "Be", "Be", "Be", "Be", "Te", "Te", "Te", "Te", "Te", "Te", "Be", "Be", "Be", "Be", "Be", "Be", "Te", "Te", "Te", "Te", "Te", "Te", "Be", "Be", "Be", "Be", "Be", "Be", "Te", "Te", "Te", "Te", "Te", "Te", "Be", "Be", "Be", "Be", "Be", "Be", "Te", "Te", "Te", "Te", "Te", "Te", "Be", "Be", "Be", "Be", "Be", "Be", "Te", "Te", "Te", "Te", "Te", "Te", "Be", "Be", "Be", "Be", "Be", "Be", "Te", "Te", "Te", "Te", "Te", "Te", "Lu", "Be", "Be", "Be", "Lu", "Te", "Te", "Te", "Te", "Te", "Be", "Lu", "Lu", "Lu", "Te", "Lu", "Be", "Te", "Lu", "Lu", "Lu", "Te", "Be", "Lu", "Lu", "Lu", "Lu", "Lu", "Lu", "Lu", "Lu", "Lu", "Lu", "Lu", "Lu", "Lu", "Lu", "Lu", "Lu", "Lu", "Lu", "Lu", "Lu"], "cartesian_positions_angstrom": [[-2.146, 10.665, -15.38], [1.135, 6.526, -15.325], [-2.004, 5.133, -15.114], [-4.79, 8.974, -14.962], [-3.899, 15.642, -14.626], [0.125, 2.854, -14.524], [-5.313, 5.432, -14.364], [0.878, 10.016, -14.454], [-4.816, 12.314, -13.773], [-1.547, 7.803, -13.154], [0.268, 5.353, -13.096], [-0.583, 1.674, -12.177], [1.874, 7.708, -12.11], [-3.657, 9.863, -12.066], [-3.911, 6.184, -11.919], [-1.89, 3.992, -11.803], [1.103, 3.254, -11.785], [-6.237, 8.27, -11.633], [-0.091, 10.028, -11.458], [-3.968, 13.856, -11.38], [-0.236, 6.249, -10.825], [2.209, 9.746, -10.158], [-2.104, 9.981, -10.074], [2.028, 5.913, -9.677], [-4.028, 5.976, -8.989], [-5.984, 8.137, -8.573], [-1.989, 3.778, -8.6], [-2.066, 11.916, -8.568], [-2.06, 8.119, -8.474], [2.067, 7.997, -8.494], [-5.956, 11.934, -8.436], [-0.053, 11.743, -7.135], [-0.004, 7.978, -7.096], [-7.933, 8.017, -7.076], [0.065, 3.995, -7.096], [-4.04, 8.21, -7.048], [-4.032, 12.064, -7.036], [0.002, 2.005, -5.669], [-0.022, 5.991, -5.696], [0.002, 9.923, -5.629], [-4.0, 5.967, -5.776], [-4.006, 10.08, -5.598], [-3.978, 14.046, -5.658], [-2.001, 14.008, -4.245], [-6.004, 10.006, -4.245], [2.001, 6.004, -4.245], [-2.001, 2.001, -4.245], [-2.001, 6.004, -4.245], [-2.001, 10.006, -4.245], [-6.004, 8.005, -2.83], [-6.004, 12.007, -2.83], [2.001, 8.005, -2.83], [-2.001, 4.002, -2.83], [-2.001, 8.005, -2.83], [-2.001, 12.007, -2.83], [-4.002, 4.002, -1.415], [-4.002, 8.005, -1.415], [-4.002, 12.007, -1.415], [0.0, 0.0, -1.415], [0.0, 4.002, -1.415], [0.0, 8.005, -1.415], [-4.002, 6.004, 0.0], [-4.002, 10.006, 0.0], [-4.002, 14.008, 0.0], [0.0, 2.001, 0.0], [0.0, 6.004, 0.0], [0.0, 10.006, 0.0], [-2.001, 2.001, 1.415], [-2.001, 6.004, 1.415], [-2.001, 10.006, 1.415], [-6.004, 6.004, 1.415], [-6.004, 10.006, 1.415], [2.001, 6.004, 1.415], [-2.001, 4.002, 2.83], [-2.001, 8.005, 2.83], [-2.001, 12.007, 2.83], [-6.004, 8.005, 2.83], [-6.004, 12.007, 2.83], [2.001, 8.005, 2.83], [0.0, 0.0, 4.245], [0.0, 4.002, 4.245], [0.0, 8.005, 4.245], [-4.002, 4.002, 4.245], [-4.002, 8.005, 4.245], [-4.002, 12.007, 4.245], [-0.032, 1.999, 5.63], [0.042, 5.994, 5.645], [0.026, 10.013, 5.632], [-4.068, 6.003, 5.674], [-3.986, 10.022, 5.736], [-3.992, 13.989, 5.699], [-2.01, 5.991, 6.92], [-6.103, 10.023, 7.047], [1.988, 9.95, 7.048], [-1.868, 10.096, 7.092], [2.03, 5.954, 7.097], [-2.045, 13.969, 7.172], [-1.945, 7.977, 8.348], [-2.016, 4.018, 8.34], [1.989, 7.968, 8.515], [-6.113, 8.054, 8.535], [-5.971, 11.952, 8.579], [-1.895, 12.028, 8.746], [-3.926, 9.884, 9.35], [-0.071, 3.959, 9.726], [-0.038, 7.922, 9.811], [-0.081, 0.167, 9.972], [-3.323, 4.694, 10.926], [-0.153, 5.868, 11.201], [-0.557, 2.199, 11.344], [-0.311, 9.76, 11.419], [-3.859, 14.346, 11.632], [-3.873, 7.958, 11.778], [-5.379, 6.111, 12.198], [-2.375, 11.699, 12.518], [-6.904, 8.77, 13.279], [-1.195, 7.403, 13.414], [-5.207, 11.24, 13.433], [1.517, 9.755, 13.888], [-2.536, 14.077, 13.902], [-2.937, 4.825, 13.93], [2.698, 6.241, 14.329], [0.019, 4.134, 14.438], [-4.345, 7.589, 14.801], [-1.446, 9.966, 14.99], [-2.984, 15.214, 15.524], [-2.013, 12.654, 16.244], [-0.424, 1.259, 16.508], [0.387, 7.467, 16.405], [-5.272, 10.684, 16.453], [-2.536, 5.752, 16.785], [-2.53, 8.99, 17.585], [-4.761, 13.976, 17.569], [0.641, 10.727, 17.495], [-5.573, 7.505, 17.805], [0.21, 4.318, 17.66], [-3.522, 11.588, 19.329], [2.011, 8.384, 19.219], [-4.209, 5.21, 19.817], [-6.648, 10.02, 19.678], [-0.964, 6.724, 19.475], [-0.941, 9.89, 20.593], [-3.359, 14.874, 20.622], [-1.509, 3.378, 20.327], [-3.959, 8.374, 20.45], [1.791, 5.2, 20.468]]}, "structure_relaxed_in_r2scan": {"lattice_angstrom": [[4.002, 8.005, 0.0], [-8.005, 8.005, 0.0], [0.119, 1.86, 37.802]], "species": ["Te", "Lu", "Lu", "Lu", "Lu", "Lu", "Lu", "Lu", "Lu", "Lu", "Be", "Be", "Lu", "Te", "Te", "Lu", "Te", "Lu", "Te", "Te", "Te", "Be", "Be", "Be", "Lu", "Te", "Te", "Te", "Te", "Te", "Te", "Be", "Be", "Be", "Be", "Be", "Be", "Te", "Te", "Te", "Te", "Te", "Te", "Be", "Be", "Be", "Be", "Be", "Be", "Te", "Te", "Te", "Te", "Te", "Te", "Be", "Be", "Be", "Be", "Be", "Be", "Te", "Te", "Te", "Te", "Te", "Te", "Be", "Be", "Be", "Be", "Be", "Be", "Te", "Te", "Te", "Te", "Te", "Te", "Be", "Be", "Be", "Be", "Be", "Be", "Te", "Te", "Te", "Te", "Te", "Te", "Be", "Be", "Be", "Be", "Be", "Be", "Te", "Te", "Te", "Te", "Te", "Te", "Lu", "Be", "Be", "Be", "Lu", "Te", "Te", "Te", "Te", "Te", "Be", "Lu", "Lu", "Lu", "Te", "Lu", "Be", "Te", "Lu", "Lu", "Lu", "Te", "Be", "Lu", "Lu", "Lu", "Lu", "Lu", "Lu", "Lu", "Lu", "Lu", "Lu", "Lu", "Lu", "Lu", "Lu", "Lu", "Lu", "Lu", "Lu", "Lu", "Lu"], "cartesian_positions_angstrom": [[-2.21, 10.497, -15.555], [1.19, 6.516, -15.375], [-1.889, 5.123, -15.139], [-4.81, 8.769, -14.966], [-3.83, 15.369, -14.554], [-0.005, 2.586, -14.413], [-5.303, 5.25, -14.317], [0.745, 10.106, -14.533], [-4.878, 12.186, -13.794], [-1.541, 7.758, -13.048], [0.284, 5.34, -13.128], [-0.561, 1.675, -11.97], [1.871, 7.793, -12.27], [-3.652, 9.818, -12.065], [-3.91, 6.15, -11.909], [-1.864, 3.951, -11.808], [1.144, 3.248, -11.76], [-6.254, 8.26, -11.62], [-0.079, 10.019, -11.435], [-3.969, 13.846, -11.464], [-0.196, 6.264, -10.833], [2.175, 9.727, -10.098], [-2.111, 9.974, -10.071], [2.077, 5.953, -9.762], [-4.036, 5.972, -9.03], [-5.991, 8.121, -8.55], [-1.996, 3.791, -8.589], [-2.067, 11.914, -8.55], [-2.063, 8.104, -8.458], [2.056, 7.974, -8.452], [-5.946, 11.984, -8.438], [-0.042, 11.769, -7.127], [-0.008, 7.976, -7.085], [-7.941, 8.015, -7.067], [0.069, 4.007, -7.109], [-4.045, 8.194, -7.05], [-4.03, 12.067, -7.039], [0.007, 2.015, -5.661], [-0.022, 5.99, -5.674], [0.001, 9.936, -5.624], [-4.005, 5.974, -5.743], [-4.01, 10.074, -5.599], [-3.978, 14.043, -5.637], [-2.001, 14.008, -4.245], [-6.004, 10.006, -4.245], [2.001, 6.004, -4.245], [-2.001, 2.001, -4.245], [-2.001, 6.004, -4.245], [-2.001, 10.006, -4.245], [-6.004, 8.005, -2.83], [-6.004, 12.007, -2.83], [2.001, 8.005, -2.83], [-2.001, 4.002, -2.83], [-2.001, 8.005, -2.83], [-2.001, 12.007, -2.83], [-4.002, 4.002, -1.415], [-4.002, 8.005, -1.415], [-4.002, 12.007, -1.415], [0.0, 0.0, -1.415], [0.0, 4.002, -1.415], [0.0, 8.005, -1.415], [-4.002, 6.004, 0.0], [-4.002, 10.006, 0.0], [-4.002, 14.008, 0.0], [0.0, 2.001, 0.0], [0.0, 6.004, 0.0], [0.0, 10.006, 0.0], [-2.001, 2.001, 1.415], [-2.001, 6.004, 1.415], [-2.001, 10.006, 1.415], [-6.004, 6.004, 1.415], [-6.004, 10.006, 1.415], [2.001, 6.004, 1.415], [-2.001, 4.002, 2.83], [-2.001, 8.005, 2.83], [-2.001, 12.007, 2.83], [-6.004, 8.005, 2.83], [-6.004, 12.007, 2.83], [2.001, 8.005, 2.83], [0.0, 0.0, 4.245], [0.0, 4.002, 4.245], [0.0, 8.005, 4.245], [-4.002, 4.002, 4.245], [-4.002, 8.005, 4.245], [-4.002, 12.007, 4.245], [-0.029, 2.0, 5.622], [0.039, 5.996, 5.64], [0.02, 10.016, 5.618], [-4.053, 6.002, 5.666], [-3.991, 10.018, 5.696], [-3.997, 13.998, 5.684], [-2.0, 5.984, 6.955], [-6.092, 10.007, 7.039], [1.985, 9.976, 7.049], [-1.884, 10.103, 7.078], [2.029, 5.965, 7.111], [-2.043, 13.957, 7.169], [-1.932, 8.001, 8.339], [-2.01, 4.014, 8.36], [1.994, 7.995, 8.504], [-6.102, 8.051, 8.518], [-5.963, 11.935, 8.548], [-1.911, 12.011, 8.703], [-3.912, 9.882, 9.422], [-0.052, 3.95, 9.737], [-0.033, 7.984, 9.838], [-0.077, 0.167, 9.984], [-3.3, 4.79, 10.987], [-0.127, 5.909, 11.131], [-0.443, 2.185, 11.352], [-0.262, 9.829, 11.474], [-3.854, 14.313, 11.61], [-3.747, 7.969, 11.766], [-5.394, 6.248, 12.196], [-2.338, 11.767, 12.638], [-6.986, 8.659, 13.396], [-1.134, 7.392, 13.384], [-5.159, 11.134, 13.507], [1.601, 9.738, 13.966], [-2.268, 14.042, 14.076], [-2.814, 4.83, 13.881], [2.848, 6.193, 14.413], [0.08, 4.124, 14.608], [-4.262, 7.846, 14.788], [-1.307, 9.916, 15.129], [-2.914, 15.097, 15.642], [-2.037, 12.552, 16.488], [-0.382, 1.147, 16.613], [0.397, 7.374, 16.481], [-5.292, 10.718, 16.579], [-2.66, 5.748, 16.766], [-2.507, 8.974, 17.732], [-4.744, 13.934, 17.766], [0.705, 10.691, 17.666], [-5.548, 7.54, 17.844], [0.084, 4.24, 17.836], [-3.635, 11.534, 19.527], [1.945, 8.291, 19.352], [-4.293, 5.138, 19.796], [-6.692, 9.978, 19.831], [-1.108, 6.647, 19.569], [-0.971, 9.872, 20.748], [-3.366, 14.862, 20.856], [-1.504, 3.311, 20.609], [-3.995, 8.343, 20.617], [1.657, 5.169, 20.691]]}}, {"contact_face": "(10-10)", "contact_strains_percent": [6.7, -6.4], "area_angstrom2": 96.1, "formula": "Be47Lu42Te56", "electron_barrier_eV": 0.73, "hole_barrier_eV": 1.68, "interface_energy_J_per_m2": -1.13, "rough_electron_barriers_at_the_semiconductors_upper_and_lower_faces_from_the_field_in_its_middle_eV": [0.97, 0.48], "k_mesh": [4, 4, 1], "largest_force_eV_per_angstrom": 0.061, "relaxation_settled": true, "thickest_mixed_layer_angstrom": 5.6, "contact_atoms": 42, "contact_atoms_over_3.6_angstrom_from_the_semiconductors": 12, "structure_from_the_learned_potential": {"lattice_angstrom": [[4.002, 8.005, 0.0], [-8.005, 8.005, 0.0], [2.033, 1.622, 37.447]], "species": ["Lu", "Lu", "Lu", "Lu", "Lu", "Te", "Lu", "Lu", "Lu", "Lu", "Lu", "Lu", "Lu", "Lu", "Te", "Te", "Te", "Te", "Te", "Te", "Be", "Be", "Be", "Be", "Be", "Be", "Te", "Te", "Te", "Te", "Te", "Te", "Be", "Be", "Be", "Be", "Be", "Be", "Te", "Te", "Te", "Te", "Te", "Te", "Be", "Be", "Be", "Be", "Be", "Be", "Te", "Te", "Te", "Te", "Te", "Te", "Be", "Be", "Be", "Be", "Be", "Be", "Te", "Te", "Te", "Te", "Te", "Te", "Be", "Be", "Be", "Be", "Be", "Be", "Te", "Te", "Te", "Te", "Te", "Te", "Be", "Be", "Be", "Be", "Be", "Be", "Te", "Te", "Te", "Te", "Te", "Te", "Be", "Be", "Be", "Be", "Be", "Be", "Te", "Te", "Te", "Te", "Te", "Te", "Lu", "Be", "Be", "Be", "Lu", "Te", "Te", "Lu", "Te", "Te", "Be", "Lu", "Lu", "Lu", "Te", "Lu", "Lu", "Be", "Lu", "Te", "Te", "Lu", "Lu", "Lu", "Lu", "Lu", "Lu", "Lu", "Lu", "Lu", "Lu", "Lu", "Lu", "Lu", "Lu", "Lu", "Lu", "Lu", "Lu", "Lu", "Lu"], "cartesian_positions_angstrom": [[-2.477, 11.524, -15.763], [-1.65, 8.141, -15.74], [-1.005, 4.874, -15.593], [-3.191, 14.682, -15.238], [-0.185, 1.772, -14.915], [-5.792, 12.22, -14.588], [0.344, 10.512, -14.549], [-4.56, 9.276, -14.559], [-4.052, 5.902, -14.471], [1.268, 7.261, -14.13], [-1.971, 8.014, -12.558], [-2.069, 12.002, -12.505], [-1.887, 4.083, -12.362], [-6.134, 7.877, -12.222], [-4.061, 10.014, -11.412], [0.054, 9.978, -11.418], [0.083, 6.065, -11.352], [-0.009, 2.01, -11.417], [-4.088, 13.91, -11.352], [-3.99, 5.98, -11.263], [-2.01, 9.994, -9.917], [2.068, 9.939, -9.885], [-6.074, 10.084, -9.891], [-1.885, 6.034, -9.831], [2.004, 5.995, -9.82], [-2.151, 13.989, -9.813], [-1.976, 3.975, -8.527], [-1.988, 8.028, -8.496], [-6.018, 8.039, -8.524], [-2.009, 11.976, -8.502], [2.007, 7.994, -8.48], [2.0, 4.007, -8.47], [-3.989, 4.001, -7.083], [-4.005, 8.01, -7.079], [0.006, 3.997, -7.048], [0.016, 8.016, -7.047], [3.994, 8.009, -7.053], [-4.011, 11.996, -7.046], [0.0, 1.998, -5.669], [-0.006, 6.005, -5.676], [0.004, 10.017, -5.679], [-4.001, 6.003, -5.7], [-4.002, 9.995, -5.676], [-3.994, 14.005, -5.676], [-2.001, 14.008, -4.245], [-6.004, 10.006, -4.245], [2.001, 6.004, -4.245], [-2.001, 2.001, -4.245], [-2.001, 6.004, -4.245], [-2.001, 10.006, -4.245], [-6.004, 8.005, -2.83], [-6.004, 12.007, -2.83], [2.001, 8.005, -2.83], [-2.001, 4.002, -2.83], [-2.001, 8.005, -2.83], [-2.001, 12.007, -2.83], [-4.002, 4.002, -1.415], [-4.002, 8.005, -1.415], [-4.002, 12.007, -1.415], [0.0, 0.0, -1.415], [0.0, 4.002, -1.415], [0.0, 8.005, -1.415], [-4.002, 6.004, 0.0], [-4.002, 10.006, 0.0], [-4.002, 14.008, 0.0], [0.0, 2.001, 0.0], [0.0, 6.004, 0.0], [0.0, 10.006, 0.0], [-2.001, 2.001, 1.415], [-2.001, 6.004, 1.415], [-2.001, 10.006, 1.415], [-6.004, 6.004, 1.415], [-6.004, 10.006, 1.415], [2.001, 6.004, 1.415], [-2.001, 4.002, 2.83], [-2.001, 8.005, 2.83], [-2.001, 12.007, 2.83], [-6.004, 8.005, 2.83], [-6.004, 12.007, 2.83], [2.001, 8.005, 2.83], [0.0, 0.0, 4.245], [0.0, 4.002, 4.245], [0.0, 8.005, 4.245], [-4.002, 4.002, 4.245], [-4.002, 8.005, 4.245], [-4.002, 12.007, 4.245], [-0.005, 1.99, 5.666], [-0.004, 6.008, 5.695], [0.006, 10.004, 5.669], [-4.046, 6.007, 5.634], [-3.979, 10.028, 5.703], [-3.985, 13.988, 5.658], [2.06, 6.006, 7.052], [-6.022, 9.968, 7.05], [-2.095, 5.985, 7.013], [1.996, 9.975, 7.049], [-2.005, 13.951, 7.08], [-1.943, 10.15, 7.1], [-6.021, 11.963, 8.497], [-6.029, 7.947, 8.45], [-2.044, 8.094, 8.452], [-2.021, 3.971, 8.452], [2.001, 7.981, 8.542], [-1.812, 12.078, 8.655], [-0.102, 5.983, 9.309], [-3.937, 11.922, 9.691], [-4.087, 7.724, 9.823], [-3.978, 15.768, 9.812], [-3.385, 5.016, 10.855], [-4.2, 9.988, 11.17], [-4.178, 13.802, 11.329], [-2.026, 8.02, 11.551], [-0.029, 1.323, 11.628], [0.156, 10.252, 12.159], [-0.709, 5.61, 11.939], [1.496, 3.875, 11.779], [1.309, 7.408, 12.361], [-2.33, 11.691, 12.79], [-4.864, 6.342, 13.242], [-1.26, 2.851, 13.825], [-3.67, 15.489, 14.059], [0.373, 5.008, 13.876], [-1.97, 6.15, 14.254], [-2.603, 9.096, 14.538], [-3.929, 12.636, 14.956], [0.197, 9.817, 15.717], [1.545, 3.291, 15.714], [1.314, 6.645, 15.877], [-5.166, 8.243, 16.084], [-4.66, 5.044, 16.051], [-1.98, 7.474, 17.186], [-3.004, 10.742, 17.134], [-3.613, 14.154, 17.41], [-0.541, 1.125, 16.981], [-1.373, 4.266, 16.916], [-4.791, 6.741, 18.973], [-5.702, 9.875, 19.068], [1.458, 4.984, 18.892], [0.817, 8.21, 18.854], [-0.123, 11.402, 18.866], [-2.477, 9.078, 20.035], [-3.392, 12.301, 20.08], [3.981, 7.532, 20.241], [-0.811, 2.635, 20.135], [-1.681, 5.829, 19.966]]}, "structure_relaxed_in_r2scan": {"lattice_angstrom": [[4.002, 8.005, 0.0], [-8.005, 8.005, 0.0], [2.058, 1.602, 37.641]], "species": ["Lu", "Lu", "Lu", "Lu", "Lu", "Te", "Lu", "Lu", "Lu", "Lu", "Lu", "Lu", "Lu", "Lu", "Te", "Te", "Te", "Te", "Te", "Te", "Be", "Be", "Be", "Be", "Be", "Be", "Te", "Te", "Te", "Te", "Te", "Te", "Be", "Be", "Be", "Be", "Be", "Be", "Te", "Te", "Te", "Te", "Te", "Te", "Be", "Be", "Be", "Be", "Be", "Be", "Te", "Te", "Te", "Te", "Te", "Te", "Be", "Be", "Be", "Be", "Be", "Be", "Te", "Te", "Te", "Te", "Te", "Te", "Be", "Be", "Be", "Be", "Be", "Be", "Te", "Te", "Te", "Te", "Te", "Te", "Be", "Be", "Be", "Be", "Be", "Be", "Te", "Te", "Te", "Te", "Te", "Te", "Be", "Be", "Be", "Be", "Be", "Be", "Te", "Te", "Te", "Te", "Te", "Te", "Lu", "Be", "Be", "Be", "Lu", "Te", "Te", "Lu", "Te", "Te", "Be", "Lu", "Lu", "Lu", "Te", "Lu", "Lu", "Be", "Lu", "Te", "Te", "Lu", "Lu", "Lu", "Lu", "Lu", "Lu", "Lu", "Lu", "Lu", "Lu", "Lu", "Lu", "Lu", "Lu", "Lu", "Lu", "Lu", "Lu", "Lu", "Lu"], "cartesian_positions_angstrom": [[-2.552, 11.554, -15.838], [-1.672, 8.13, -15.804], [-1.002, 4.8, -15.719], [-3.09, 14.746, -15.221], [-0.215, 1.73, -14.851], [-5.837, 12.166, -14.642], [0.312, 10.521, -14.576], [-4.608, 9.238, -14.591], [-4.023, 5.882, -14.493], [1.226, 7.264, -14.156], [-1.972, 8.009, -12.62], [-2.039, 12.034, -12.528], [-1.88, 4.09, -12.436], [-6.112, 7.856, -12.166], [-4.051, 10.03, -11.418], [0.057, 9.97, -11.422], [0.083, 6.052, -11.332], [-0.009, 2.001, -11.409], [-4.092, 13.91, -11.324], [-3.958, 5.971, -11.286], [-1.993, 10.013, -9.953], [2.061, 9.947, -9.907], [-6.064, 10.1, -9.919], [-1.892, 6.017, -9.846], [1.999, 6.0, -9.822], [-2.125, 13.996, -9.829], [-1.973, 3.982, -8.494], [-1.983, 8.033, -8.493], [-6.014, 8.04, -8.508], [-2.011, 11.988, -8.485], [2.008, 8.008, -8.46], [1.997, 4.006, -8.446], [-3.988, 4.003, -7.085], [-4.0, 8.013, -7.09], [0.003, 3.995, -7.046], [0.013, 8.019, -7.058], [4.001, 8.014, -7.06], [-4.009, 11.998, -7.051], [0.001, 1.999, -5.646], [-0.004, 6.009, -5.658], [0.001, 10.017, -5.658], [-4.002, 6.008, -5.679], [-4.002, 9.997, -5.657], [-3.996, 14.01, -5.66], [-2.001, 14.008, -4.245], [-6.004, 10.006, -4.245], [2.001, 6.004, -4.245], [-2.001, 2.001, -4.245], [-2.001, 6.004, -4.245], [-2.001, 10.006, -4.245], [-6.004, 8.005, -2.83], [-6.004, 12.007, -2.83], [2.001, 8.005, -2.83], [-2.001, 4.002, -2.83], [-2.001, 8.005, -2.83], [-2.001, 12.007, -2.83], [-4.002, 4.002, -1.415], [-4.002, 8.005, -1.415], [-4.002, 12.007, -1.415], [0.0, 0.0, -1.415], [0.0, 4.002, -1.415], [0.0, 8.005, -1.415], [-4.002, 6.004, 0.0], [-4.002, 10.006, 0.0], [-4.002, 14.008, 0.0], [0.0, 2.001, 0.0], [0.0, 6.004, 0.0], [0.0, 10.006, 0.0], [-2.001, 2.001, 1.415], [-2.001, 6.004, 1.415], [-2.001, 10.006, 1.415], [-6.004, 6.004, 1.415], [-6.004, 10.006, 1.415], [2.001, 6.004, 1.415], [-2.001, 4.002, 2.83], [-2.001, 8.005, 2.83], [-2.001, 12.007, 2.83], [-6.004, 8.005, 2.83], [-6.004, 12.007, 2.83], [2.001, 8.005, 2.83], [0.0, 0.0, 4.245], [0.0, 4.002, 4.245], [0.0, 8.005, 4.245], [-4.002, 4.002, 4.245], [-4.002, 8.005, 4.245], [-4.002, 12.007, 4.245], [-0.004, 1.99, 5.65], [-0.008, 6.007, 5.665], [0.007, 10.011, 5.639], [-4.037, 6.002, 5.622], [-3.99, 10.022, 5.676], [-3.991, 13.996, 5.638], [2.052, 6.007, 7.046], [-6.022, 9.965, 7.063], [-2.089, 5.991, 7.025], [1.992, 9.994, 7.043], [-2.01, 13.95, 7.078], [-1.949, 10.121, 7.089], [-6.021, 11.975, 8.477], [-6.025, 7.941, 8.454], [-2.056, 8.079, 8.417], [-2.022, 3.982, 8.443], [1.985, 7.991, 8.504], [-1.85, 12.062, 8.597], [-0.114, 5.991, 9.378], [-3.943, 11.924, 9.712], [-4.071, 7.706, 9.841], [-4.003, 15.789, 9.814], [-3.363, 5.063, 10.899], [-4.15, 10.012, 11.191], [-4.151, 13.828, 11.314], [-2.013, 7.982, 11.552], [-0.041, 1.389, 11.577], [0.161, 10.253, 12.143], [-0.705, 5.66, 11.966], [1.541, 3.882, 11.828], [1.35, 7.426, 12.34], [-2.295, 11.633, 12.946], [-4.861, 6.325, 13.269], [-1.241, 2.858, 13.844], [-3.631, 15.572, 14.032], [0.348, 5.036, 13.813], [-1.998, 6.156, 14.315], [-2.614, 9.082, 14.615], [-3.958, 12.768, 14.996], [0.184, 9.857, 15.75], [1.511, 3.324, 15.635], [1.346, 6.678, 15.804], [-5.158, 8.246, 16.144], [-4.688, 5.034, 16.072], [-1.885, 7.481, 17.254], [-3.087, 10.778, 17.14], [-3.641, 14.18, 17.527], [-0.508, 1.143, 16.988], [-1.458, 4.228, 16.986], [-4.716, 6.718, 19.017], [-5.671, 9.844, 19.189], [1.386, 4.92, 18.845], [0.965, 8.163, 18.953], [-0.196, 11.356, 18.964], [-2.478, 9.05, 20.112], [-3.487, 12.254, 20.188], [4.159, 7.521, 20.435], [-0.791, 2.597, 20.269], [-1.694, 5.791, 20.061]]}}], "notes_on_the_results": {"notes": ["in cells 1 and 2 the two interfaces together are rich in the semiconductor's anions, as the search could choose among a face's endings and add atoms; a real contact with fewer to draw on could have another barrier", "in all of its cells the two crystals have mixed, so the interface isn't abrupt: the barrier there is that of the mixed layer found, and not of the contact's own crystal and face, and the interface energy includes the heat of that reaction, as far as this thin cell and short search let it go", "the search could add or remove atoms at the chemical potentials given, as if from a reservoir, and the interface energy includes what that gained; had the two crystals been their only source, with pure elements left over, the same cells would give −0.86 J/m², or less if those elements reacted in turn"]}, "run_times": ["structure search with the learned potential PET-MAD, 3 runs (145 to 153 atoms): 425 to 796 s each on 16 vCPUs (AMD EPYC, Intel Xeon).", "r²SCAN relaxation in our DFT code, 2 runs (145 to 146 atoms): 1,269 to 1,759 s each on 16 vCPUs (AMD EPYC).", "r²SCAN single point in our DFT code, 2 runs (145 to 146 atoms): 842 to 942 s each on 60 vCPUs (AMD EPYC, Intel Xeon)."]}